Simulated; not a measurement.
{"formula": "MnSi2", "space_group": "P4/mmm", "property": "surface energy and work function", "of": {"face": "(1 0 1)", "termination": "Si, with Mn at 0.55 Å beneath it as cut"}, "method": {"name": "r²SCAN on a slab", "program": "dft", "known_error": "In our r²SCAN tests on four faces of Fe and Ni, work functions were 0.25 to 1.0 eV too low, and Fe's mean surface energy matched measurement; other magnets' are untested."}, "notes": ["The slab was started in the crystal's magnetic order, and no other was tried at the face.", "The surface stress is rough: in our test on one face of a metal, it went from 0.8 to 1.9 N/m with the mesh and the thickness.", "The moments are sizes, for each element's outermost atoms, however deep those lie. Each is within a sphere whose radius is about 0.4 of its atom's shortest bond, so a change in that bond at the face changes the value by that alone.", "The slab is bare and stoichiometric. A learned potential (PET-OMat) chose its cut and starting positions, from which r²SCAN relaxed it. A reconstruction may have been missed, and no other thickness was tried.", "The remaining notes are on the crystal's structure and ground state.", "r²SCAN can give a metal moments that are too large, or that the real one lacks, and can choose the wrong order."], "structure": {"cell": {"a": 2.738, "c": 5.118}, "sites": [["Mn", "1a", 0, 0, 0], ["Si", "2h", 0.5, 0.5, 0.2701]], "relaxed_in": "r²SCAN", "starting_structure": "a calculated one from the Alexandria database", "slab": {"atoms": 30, "thickness_A": 12.1, "surface_cell": {"a": 2.74, "b": 11.61, "gamma": 90.0}}}, "values": {"surface_energy_J_per_m2": 1.63, "work_function_eV": 4.35, "tensile_surface_stress_averaged_over_directions_N_per_m": -1.2, "outer_atoms_move_out_from_slab_middle_A": {"Si": -0.2}, "moment_within_spheres_of_topmost_atoms_μB": {"Mn": 1.5}, "their_moment_within_spheres_in_the_crystal_μB": {"Mn": 0.78}}, "ground_state": {"method": "r²SCAN", "program": "dft", "energy_above_hull_meV_per_atom": 44, "magnetic_order": "antiferromagnetic"}, "notes_on_the_results": {"notes": ["The cut breaks 25.2 Mn–Si (2.38 Å), 18.9 Si–Si (2.74 to 2.77 Å) and 6.3 Mn–Mn (2.74 Å) bonds per nm², for the two new faces together."]}, "run_times": {"this_property": ["The learned potential PET-OMat, first guess at the structure, which DFT may not use (6 atoms): 12 s on 4 vCPUs (AMD EPYC).", "The learned potential PET-OMat, screening and relaxations of candidate slabs, 3 runs (at most 96 atoms): from 30 s (1 face) to 2.7 min (13 faces) on 16 vCPUs (Intel Xeon), summing to 3.9 min.", "r²SCAN relaxation in a fixed cell, 4 runs (spin-polarised, cell with vacuum, 6 steps): from 53 s (24 atoms, 56 k-points) to 2.1 min (30 atoms, 56 k-points) on 16 vCPUs (Intel Xeon), summing to 5.2 min.", "r²SCAN single point, 5 runs (spin-polarised): from 19 s (12 atoms, 1,400 k-points) to 74 s (24 atoms, 120 k-points, cell with vacuum) on 16 vCPUs (Intel Xeon), summing to 4.7 min.", "r²SCAN single point, 2 runs (6 atoms, spin-polarised): 29 s (2,700 k-points) and 33 s (2,880 k-points) on 4 vCPUs.", "Together these used 3.8 vCPU-hours.", "These runs were for 4 cuts of its faces together."]}}